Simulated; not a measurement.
{"material": "amorphous SiO₂/largely crystalline HfO₂ with an oxide layer of 75% Sn and 25% Mg", "family": "dipole layers between amorphous silica and largely crystalline hafnia", "design": {"dopant": "Sn", "codopant": "Mg", "share": 25}, "added_cations_1e14_per_cm2": {"Mg": 1.81, "Sn": 5.44}, "method": "Learned potentials made this structure. NEP89 quenched the two films, and PET-MAD relaxed them, and then, with every mass set to 25 u, melted the middle of the stack at 5000 K, held it at 3200 K for 4.5 ps, cooled it to 1400 K in 9 ps and then to 100 K, and relaxed it. r²SCAN at 500 eV (PAW, Γ point, dipole correction) then relaxed it for up to 12 steps, towards 0.12 eV/Å. Atoms tagged 0 stayed where the potentials put them, and those tagged 2 moved as one body. The undoped stacks' and crystalline oxides' values were calculated beforehand in the DFT code, with the same PAW files. A threshold shift is the vacuum step of a blank, which is the same stack with a layer of HfO₂, less this stack's.", "check_against_measurements": "This method missed its check: for six elements, differences between mean shifts were 0.32 V off, where 0.25 was allowed and predicting no change gives 0.44. That supports a large change's direction, and not its size. The other quantities are unchecked. No measured shift was compared for Sn.", "limits": "There is no silicon channel, gate metal or fixed charge, and the layer was put at the interface by hand. The potentials have no explicit long-range electrostatics. PET-MAD's energies favour large dipoles more than r²SCAN's do, so it probably exaggerates differences between layers. The slab's free faces can set its gap. The melt's height is fixed by an assumed volume for each oxide, which the added thickness mostly repeats.", "note": "This is one small glass. Its step scatters from glass to glass by 0.6 to 1.2 V, depending on the layer, so only the mean of many is a prediction. A state's shares are as the DFT code divides it among the atoms, and another division would give other shares.", "zero_of_the_shifts": "The blank only adds HfO₂ to HfO₂, which should shift nothing, yet its vacuum step lies 0.26 ± 0.05 V from that of the stack with no layer, for an unknown cause. So the zero of these shifts is unsure by about that much, and those from the blank were mostly more negative than the measured ones. This layer's mean shift is negative from the blank and positive from the stack with no layer, so the calculation doesn't show which way it moves a threshold.", "threshold_shift_of_all_cells_V": {"mean": -0.098, "standard_error": 0.077, "cells": 116, "mean_from_the_stack_with_no_layer": 0.179}, "r2SCAN": {"vacuum_step_hafnia_less_silica_eV": -1.365, "slab_gap_eV": 2.831, "highest_filled_state_shares": {"O": 0.95, "Si": 0.0, "Hf": 0.04, "Sn": 0.01, "Mg": 0.0}, "lowest_empty_state_shares": {"O": 0.59, "Si": 0.04, "Hf": 0.03, "Sn": 0.34, "Mg": 0.01}, "threshold_shift_V": -0.53, "largest_force_left_eV_per_angstrom": 0.83, "dopants": {"Mg": {"effective_coordination_number": 3.94, "oxygen_bond_angstrom": 1.951, "share_of_its_oxygens_on_Si": 0.5, "share_of_its_oxygens_on_Hf": 0.5}, "Sn": {"effective_coordination_number": 4.85, "oxygen_bond_angstrom": 2.026, "share_of_its_oxygens_on_Si": 0.48, "share_of_its_oxygens_on_Hf": 0.48}}, "Si_O_Si_bridges": 41, "oxygens_on_one_Si": 14, "O_O_bonds": 0}, "structure_from_the_learned_potentials": {"cell_angstrom": [10.5, 10.5, 29.0], "elements": "O O O O Si Si O Si Si Si Si O O Si O O O O Si O O O Si O O O Si Si O Si Si Si Si O O O O Si O O O Si O Si O O O O Si O O O O O O Si Si O Si O O O O O Si O O O O Si O O Hf O O O O O O O O O O O O O O Hf O Hf O Hf O O Hf O O O O O Hf Hf O Hf O O O O O Hf O Hf Hf Hf O Hf O Hf O Hf O O O O O O Hf Hf Hf O Hf O O O Hf Hf Hf O O O O Hf Hf O O O O Sn Mg O O Sn O Sn O O O O O Sn O O O Sn Sn Mg", "tags": "1110011010111111010010010010010001010111011110111000001101001110101001011121111211222112221122121211212122222221122212121212111222121121211211121111111111111111111111", "positions_angstrom": [[1.537, 3.4, 10.741], [2.913, 8.098, 11.456], [3.976, 3.35, 14.288], [1.158, 9.436, 7.347], [10.282, 9.322, 8.153], [6.537, 6.728, 14.891], [5.89, 0.204, 12.981], [3.871, 9.848, 6.661], [10.305, 3.652, 16.209], [7.702, 5.45, 6.613], [3.676, 0.314, 9.53], [4.618, 6.275, 11.218], [2.395, 6.057, 13.119], [7.946, 6.53, 11.975], [4.32, 7.978, 13.637], [10.184, 0.398, 14.229], [6.388, 6.367, 6.413], [0.701, 8.119, 12.741], [8.786, 3.986, 9.006], [4.925, 8.612, 6.491], [10.245, 4.62, 9.262], [4.45, 1.598, 8.983], [5.206, 7.167, 7.174], [9.773, 0.068, 11.807], [5.641, 7.363, 8.739], [8.546, 9.056, 5.573], [4.385, 7.677, 11.985], [4.771, 2.083, 7.469], [7.656, 3.997, 5.878], [1.18, 4.78, 9.958], [1.164, 9.407, 5.735], [3.706, 4.853, 8.069], [9.131, 0.048, 5.976], [4.97, 4.89, 9.141], [3.899, 6.18, 7.134], [8.212, 3.408, 10.384], [9.299, 10.493, 7.606], [8.304, 3.663, 12.009], [7.496, 10.107, 10.78], [6.893, 3.473, 12.671], [9.624, 7.906, 7.693], [8.996, 9.418, 10.985], [1.138, 6.13, 10.874], [10.21, 1.22, 12.822], [4.745, 10.294, 10.609], [0.422, 7.996, 5.327], [2.286, 0.824, 10.229], [7.067, 6.139, 10.65], [5.628, 6.173, 9.914], [3.931, 3.467, 7.238], [6.352, 2.299, 7.337], [4.395, 0.877, 6.426], [0.125, 0.099, 5.27], [2.744, 9.601, 5.476], [0.489, 3.964, 17.707], [2.283, 2.075, 11.315], [9.46, 7.758, 6.057], [8.701, 7.947, 11.637], [7.792, 2.586, 6.684], [8.871, 6.288, 5.837], [8.891, 5.211, 12.183], [8.175, 4.28, 18.229], [9.389, 2.585, 12.648], [8.246, 1.367, 5.694], [6.045, 9.978, 11.495], [8.867, 2.793, 7.895], [3.722, 2.282, 11.876], [2.251, 5.004, 8.768], [7.91, 5.144, 8.218], [1.726, 7.089, 12.036], [3.472, 9.816, 8.249], [10.05, 9.285, 9.747], [1.893, 2.32, 18.452], [0.746, 2.611, 15.337], [1.515, 9.406, 23.728], [3.09, 2.484, 16.608], [0.383, 7.237, 17.617], [8.348, 7.678, 17.931], [5.713, 5.89, 19.97], [6.758, 5.908, 23.73], [0.496, 2.556, 19.946], [6.143, 2.77, 16.174], [1.83, 7.656, 21.911], [9.573, 9.411, 23.678], [9.569, 5.915, 23.685], [0.737, 9.922, 16.263], [3.352, 9.358, 20.147], [5.61, 0.658, 23.299], [4.36, 4.165, 21.718], [8.202, 5.912, 22.208], [5.513, 10.397, 16.403], [4.446, 7.677, 19.582], [4.36, 0.658, 21.713], [7.085, 4.16, 21.915], [6.99, 5.983, 18.425], [7.084, 0.66, 21.914], [3.19, 6.036, 20.016], [4.316, 5.918, 23.676], [8.402, 6.025, 20.044], [2.916, 4.124, 18.525], [5.614, 4.16, 23.302], [4.422, 0.619, 19.621], [7.084, 7.66, 21.917], [4.579, 4.12, 19.617], [1.833, 0.658, 21.911], [9.612, 0.66, 21.724], [9.572, 2.41, 23.679], [6.759, 9.41, 23.73], [1.83, 4.162, 21.905], [2.948, 9.408, 22.194], [4.317, 9.411, 23.668], [9.564, 0.645, 19.554], [1.731, 9.36, 17.858], [0.367, 0.658, 23.305], [9.611, 4.162, 21.726], [5.609, 7.659, 23.303], [9.391, 8.192, 14.984], [0.368, 4.159, 23.306], [5.732, 7.547, 17.964], [0.365, 7.657, 23.309], [8.55, 9.38, 20.09], [1.514, 5.905, 23.729], [6.342, 8.309, 15.339], [1.514, 2.412, 23.722], [0.437, 5.82, 19.689], [5.764, 9.7, 19.195], [7.288, 2.489, 17.693], [2.95, 5.91, 22.197], [8.2, 9.41, 22.207], [4.317, 2.41, 23.667], [9.75, 4.11, 19.619], [6.758, 2.409, 23.726], [3.18, 0.145, 14.415], [8.072, 0.486, 17.815], [8.202, 2.409, 22.205], [9.716, 7.669, 19.569], [2.949, 2.411, 22.192], [3.248, 2.324, 20.103], [8.429, 2.326, 19.945], [9.612, 7.657, 21.724], [2.891, 5.355, 16.331], [1.95, 5.892, 18.289], [6.734, 9.31, 17.508], [4.359, 7.658, 21.715], [5.803, 8.397, 11.701], [9.026, 2.658, 16.414], [7.492, 6.084, 16.067], [0.628, 9.013, 14.496], [5.231, 2.717, 12.866], [10.119, 5.092, 15.531], [0.319, 1.04, 18.006], [2.56, 2.005, 14.698], [5.45, 4.69, 17.817], [4.512, 3.942, 16.175], [5.638, 2.311, 19.101], [0.475, 9.299, 19.388], [1.34, 1.624, 12.662], [2.941, 7.706, 18.135], [5.141, 5.833, 15.045], [5.012, 9.779, 14.587], [2.179, 8.097, 15.461], [2.921, 0.472, 18.242], [7.114, 6.652, 13.388], [9.414, 6.783, 16.279], [3.221, 6.582, 14.81], [9.99, 0.936, 16.178]]}, "structure_after_r2SCAN": {"cell_angstrom": [10.5, 10.5, 29.0], "elements": "O O O O Si Si O Si Si Si Si O O Si O O O O Si O O O Si O O O Si Si O Si Si Si Si O O O O Si O O O Si O Si O O O O Si O O O O O O Si Si O Si O O O O O Si O O O O Si O O Hf O O O O O O O O O O O O O O Hf O Hf O Hf O O Hf O O O O O Hf Hf O Hf O O O O O Hf O Hf Hf Hf O Hf O Hf O Hf O O O O O O Hf Hf Hf O Hf O O O Hf Hf Hf O O O O Hf Hf O O O O Sn Mg O O Sn O Sn O O O O O Sn O O O Sn Sn Mg", "tags": "1110011010111111010010010010010001010111011110111000001101001110101001011121111211222112221122121211212122222221122212121212111222121121211211121111111111111111111111", "positions_angstrom": [[1.428, 3.401, 10.656], [3.029, 7.986, 11.219], [3.963, 3.706, 14.059], [1.158, 9.436, 7.347], [10.282, 9.322, 8.153], [6.582, 6.746, 14.758], [6.208, -0.015, 12.84], [3.871, 9.848, 6.661], [10.416, 3.478, 15.848], [7.702, 5.45, 6.613], [3.681, 0.308, 9.522], [4.722, 6.114, 11.326], [2.338, 6.26, 13.121], [7.979, 6.498, 11.902], [4.363, 8.079, 13.514], [10.184, 0.337, 14.201], [6.388, 6.367, 6.413], [0.866, 8.419, 12.451], [8.786, 3.986, 9.006], [4.925, 8.612, 6.491], [10.218, 4.688, 9.199], [4.45, 1.598, 8.983], [5.206, 7.167, 7.174], [9.45, 0.045, 11.847], [5.641, 7.363, 8.739], [8.546, 9.056, 5.573], [4.438, 7.618, 11.92], [4.771, 2.083, 7.469], [7.656, 3.997, 5.878], [1.133, 4.818, 9.915], [1.164, 9.407, 5.735], [3.706, 4.853, 8.069], [9.131, 0.048, 5.976], [4.955, 4.889, 9.159], [3.899, 6.18, 7.134], [8.264, 3.361, 10.371], [9.299, 10.493, 7.606], [8.235, 3.66, 11.991], [7.452, 9.969, 10.454], [6.756, 3.633, 12.504], [9.624, 7.906, 7.693], [8.94, 9.385, 10.878], [1.121, 6.142, 10.852], [10.039, 1.177, 12.807], [4.696, 10.355, 10.673], [0.422, 7.996, 5.327], [2.271, 0.843, 10.138], [7.128, 6.081, 10.56], [5.663, 6.168, 9.914], [3.931, 3.467, 7.238], [6.352, 2.299, 7.337], [4.395, 0.877, 6.426], [0.125, 0.099, 5.27], [2.744, 9.601, 5.476], [0.575, 3.731, 17.375], [2.068, 2.036, 11.226], [9.46, 7.758, 6.057], [8.724, 7.902, 11.516], [7.792, 2.586, 6.684], [8.871, 6.288, 5.837], [8.904, 5.176, 12.152], [8.216, 4.085, 17.952], [9.209, 2.546, 12.707], [8.246, 1.367, 5.694], [6.087, 9.892, 11.334], [8.867, 2.793, 7.895], [3.407, 2.374, 12.031], [2.251, 5.004, 8.768], [7.91, 5.144, 8.218], [1.76, 7.187, 11.907], [3.472, 9.816, 8.249], [10.124, 9.335, 9.752], [2.059, 2.116, 18.061], [0.918, 2.695, 14.85], [1.643, 9.219, 23.418], [3.21, 2.434, 16.245], [0.425, 6.943, 17.38], [8.44, 7.552, 17.652], [5.839, 5.722, 19.712], [6.885, 5.72, 23.421], [0.612, 2.305, 19.552], [6.2, 2.764, 15.869], [1.957, 7.468, 21.602], [9.7, 9.224, 23.369], [9.697, 5.728, 23.376], [-0.03, 9.257, 16.23], [3.472, 9.214, 19.861], [5.738, 0.471, 22.99], [4.488, 3.978, 21.408], [8.33, 5.724, 21.899], [5.74, 10.413, 16.276], [4.517, 7.54, 19.279], [4.487, 0.471, 21.404], [7.213, 3.973, 21.606], [7.084, 5.845, 18.162], [7.212, 0.472, 21.605], [3.322, 5.854, 19.73], [4.443, 5.731, 23.367], [8.524, 5.855, 19.729], [3.01, 3.954, 18.232], [5.741, 3.972, 22.993], [4.506, 0.432, 19.29], [7.211, 7.472, 21.608], [4.672, 3.968, 19.329], [1.96, 0.471, 21.601], [9.74, 0.472, 21.415], [9.699, 2.222, 23.37], [6.886, 9.222, 23.421], [1.958, 3.975, 21.596], [3.075, 9.22, 21.885], [4.444, 9.223, 23.358], [9.746, 0.45, 19.266], [1.684, 9.214, 17.426], [0.495, 0.47, 22.996], [9.739, 3.975, 21.416], [5.737, 7.472, 22.994], [9.528, 7.612, 14.338], [0.496, 3.971, 22.997], [5.819, 7.413, 17.696], [0.493, 7.469, 23.0], [8.674, 9.205, 19.778], [1.642, 5.717, 23.42], [6.521, 8.335, 15.193], [1.642, 2.224, 23.413], [0.547, 5.574, 19.464], [5.893, 9.535, 18.989], [7.339, 2.343, 17.352], [3.078, 5.722, 21.888], [8.328, 9.222, 21.898], [4.445, 2.223, 23.358], [9.852, 3.883, 19.284], [6.886, 2.222, 23.417], [3.423, 0.281, 14.198], [8.233, 0.336, 17.526], [8.33, 2.222, 21.896], [9.837, 7.48, 19.278], [3.077, 2.224, 21.883], [3.344, 2.127, 19.772], [8.572, 2.123, 19.653], [9.74, 7.469, 21.415], [2.885, 5.376, 16.138], [2.039, 5.733, 18.068], [6.891, 9.16, 17.329], [4.487, 7.471, 21.406], [5.799, 8.306, 11.419], [9.15, 2.459, 16.101], [7.528, 5.985, 15.846], [0.488, 8.932, 14.284], [4.906, 3.585, 12.372], [10.078, 4.929, 15.29], [0.545, 0.728, 17.601], [2.734, 2.136, 14.254], [5.486, 4.629, 17.555], [4.562, 3.961, 15.934], [5.736, 2.178, 18.761], [0.602, 9.105, 19.073], [1.117, 1.461, 12.424], [2.961, 7.59, 17.883], [5.137, 5.981, 14.947], [5.203, 9.884, 14.442], [2.233, 8.388, 15.347], [3.055, 0.265, 17.858], [7.039, 6.661, 13.214], [9.478, 6.656, 15.999], [3.251, 6.759, 14.785], [9.73, 0.596, 16.118]]}, "run_times": ["melt and quench of 2 cells with the learned potential PET-MAD, 64 runs (166 atoms): 2,126 to 6,181 s each on 4 vCPUs (AMD EPYC, Intel Xeon).", "r²SCAN relaxation, 127 runs (166 atoms): 137 to 1,280 s each on 16 vCPUs (AMD EPYC, Intel Xeon).", "HSE06 single point, 4 runs (166 atoms): 487 to 764 s each on 16 vCPUs (AMD EPYC, Intel Xeon)."]}